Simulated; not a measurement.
{"fragment": "CCCC(CF2)O", "formula": "C5OF2", "face": "η₂-CuAl(001)", "about": "Part of a network of reactions for the thermal atomic layer deposition of CuAl on itself. The slab was cut from the crystal at rev-vdW-DF2's lattice (a = 12.064, b = 4.085, c = 6.914 Å), and is 11.3 Å thick, with its lowest 70% of atoms held and Al and Cu outermost. That cell is monoclinic, with β = 124.9°. In rev-vdW-DF2 it had the lowest surface energy of 43 endings of 6 low-index faces that aren't polar, each in its smallest cell, at chemical potentials midway between those of the film's equilibria with its two neighbouring solids. In rev-vdW-DF2's tests of this slab with Cl, CO and an adatom, a finer k-mesh than the energies' moved an energy of adsorption by up to 0.02 eV (1.6%), a wider cell (where the site was the same) by 0.01 eV (1.1%), and more held layers by 0.05 eV (3.6%), where the percentages are of those energies' mean size. The film is taken to be this form of the crystal, though it may grow in another, or be amorphous.", "method": "Plane-wave PAW DFT. rev-vdW-DF2 made the structures and vibrations, from starts that learned potentials proposed, and r²SCAN+rVV10, optB88-vdW and RPBE are single points on those structures. optB88-vdW is close kin to rev-vdW-DF2, so their agreement shows little, and RPBE has no dispersion, so it binds large fragments too weakly. A star marks what is adsorbed. Each fragment is alone in its cell on a clean face, where a film that grows is crowded and rough. Energies are electronic, with no zero-point energy unless they say so. The slab is Al60Cu55, with its lowest 80 atoms held, in a cell of 1.23 nm² by 27.5 Å, with a dipole correction. Its k-mesh is 2×2 shifted for structures and 3×3 shifted for energies, which are extrapolated from a Gaussian smearing of 0.2 eV. Each energy had a search for lower electronic states. rev-vdW-DF2's also tested for a magnet, and the other methods have spin only where it found one. Free molecules and solids were relaxed in rev-vdW-DF2 too, in cells and meshes of their own, and each method has one cutoff for them and the slab. Atoms count as bonded within 1.22 times the sum of their covalent radii plus 0.1 Å, and hollows of different stacking aren't told apart. Wavenumbers are with the slab held still, so by the reduced mass the stretch of a bond to one of its atoms is too low, by up to about half where that atom is much the lighter.", "search": "The learned potential PET-MAD relaxed 112 starts, which were made by docking it at random sites. It then tried 96 changes to the lowest. Another learned potential relaxed 144 more starts. DFT relaxed 5 of the proposed structures.", "known_errors": ["Against 9 binding energies of H, O and small molecules on Ru, Rh and Ir, derived from measurements, the mean absolute error was 0.33 eV (29% of the mean size) in rev-vdW-DF2, 0.49 (43%) in r²SCAN+rVV10, 0.33 (29%) in optB88-vdW and 0.29 (25%) in RPBE. In rev-vdW-DF2, all of them were too strong. RPBE's error is mostly that of NH₃ and two alkanes, which it binds too weakly or not at all. In rev-vdW-DF2, 7 differences between them of over 0.2 eV (0.61 on average) were 25% off, and 100% had the right sign. So rev-vdW-DF2 missed our pass mark (0.2 eV and 25%, with differences under 50% off and 85% right in sign). Trends between faces are barely tested. No measured case had a halogen, a precursor or a large ligand, or was on Mo or a compound.", "A random 75 early fragments were searched again, about three times as hard and from another seed. In rev-vdW-DF2 that found a state over 0.1 eV lower (3% of a mean formation energy) in 6 of them, by at most 0.8 eV. The larger ones among them had had about 50 to 65 starts on PET-MAD, where later ones have 112."], "first_starts_that_became_something_else_on_PET-MAD": {"CCCC(CF)O* + F*": 16, "cyclo[C(O)CCCCF2]*": 2}, "formation_energy_eV": {"reaction": "5 CH4(g) + H2O(g) + 2 HF(g) → CCCC(CF2)O* + 12 H2(g)", "rev-vdW-DF2": 8.71, "r²SCAN+rVV10": 9.57, "optB88-vdW": 8.33, "RPBE": 10.68, "range": "2.35 eV, 25% of their mean size (1.24 eV without RPBE)", "signs": "agree"}, "in_rev-vdW-DF2": {"bonded": "C to 2 Al and 2 Cu; C to 1 Al and 1 Cu; C to 1 Al (×2); O to 1 Al", "bonds_to_the_slab_Å": {"C1–Al(s)": [1.93, 2.33], "C1–Cu(s)": [2.18, 2.24], "C2–Al(s)": [2.14], "C2–Cu(s)": [2.33], "C3–Al(s)": [2.07], "O5–Al(s)": [1.8], "C6–Al(s)": [2.15]}, "own_bonds_Å": {"C1–C2": 1.31, "C2–C3": 1.35, "C3–C4": 1.38, "C4–O5": 1.32, "C4–C6": 1.49, "C6–F7": 1.38, "C6–F8": 1.38}, "bader_charge_e": -3.1, "bader_charges_e": {"C1": -0.97, "C2": -0.43, "C3": -0.43, "C4": 0.7, "O5": -1.33, "C6": 0.63, "F7": -0.64, "F8": -0.64}, "work_function_eV": {"clean": 4.09, "with_it": 4.84}, "d_band_centre_of_the_bonded_atoms_when_clean_eV": -3.45, "largest_move_of_a_slab_atom_Å": 0.58, "poses_and_their_eV_above_it_on_the_structures_mesh": [["C to 2 Al and 2 Cu; C to 1 Al and 1 Cu; C to 1 Al (×2); O to 1 Al", 0.0], ["C to 1 Al and 1 Cu; C to 1 Al (×3); O to 1 Al", 0.12], ["C to 1 Al and 2 Cu; C to 2 Al; C to 1 Al (×2); O to 1 Al; C to 1 Cu", 0.23]], "structure_Å": "C1 0.00 0.00 1.08; C2 1.06 0.40 1.75; C3 1.95 1.38 2.01; C4 3.32 1.41 2.16; O5 4.02 2.48 1.84; C6 4.13 0.16 2.26; F7 3.50 -0.83 3.00; F8 5.37 0.36 2.83; Al(s) -0.83 -1.36 -0.01; Cu(s) 1.71 -0.79 -0.14; Cu(s) -1.50 1.17 0.01; Al(s) 1.04 1.91 0.23; Al(s) 4.20 3.09 0.16; Al(s) 4.30 -0.54 0.24"}, "run_times": ["a search for a fragment's poses with the learned potential PET-MAD (123 atoms): 844 s on 16 vCPUs (Intel Xeon).", "relaxations with a learned potential, and not DFT (123 atoms): 31 s on one shared H100.", "rev-vdW-DF2 relaxation of a slab, 6 runs (115 to 123 atoms): 109 to 444 s each on 16 vCPUs (AMD EPYC, Intel Xeon).", "rev-vdW-DF2 single point on a slab, with a search for lower electronic states, 3 runs (115 to 123 atoms): 61 to 696 s each on 16 vCPUs (AMD EPYC, Intel Xeon).", "r²SCAN+rVV10 single point on a slab, with a search for lower electronic states, 2 runs (115 to 123 atoms): 171 to 227 s each on 16 vCPUs (AMD EPYC).", "optB88-vdW single point on a slab, with a search for lower electronic states, 2 runs (115 to 123 atoms): 65 to 266 s each on 16 vCPUs (AMD EPYC, Intel Xeon).", "RPBE single point on a slab, with a search for lower electronic states, 2 runs (115 to 123 atoms): 43 to 211 s each on 16 vCPUs (AMD EPYC, Intel Xeon).", "rev-vdW-DF2 force constants of an adsorbate by finite differences in the DFT code, 2 runs (123 atoms): 994 to 1,233 s each on 16 vCPUs (AMD EPYC, Intel Xeon)."]}